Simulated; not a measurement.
{"formula": "Ta3Ru4Ga", "space_group": "P4/mmm", "property": "relaxed structure and formation energy", "method": {"name": "r²SCAN", "program": "dft", "known_error": "On alloys and other crystals with few anions or none in our tests, it missed measured formation enthalpies by 0.05 eV per atom and volumes by 1.5% on average. Its competing phases and elements may have used any of our builds. Put on one zero, their energies agreed within 0.13 meV per atom in nine of ten, but about one magnetic run in fifty ended in another state."}, "notes": ["A learned potential took the relaxation's first steps, and DFT finished it. No distortion of lower symmetry was looked for, except any that an order of spins or orbitals brings, so the crystal may be unstable against one.", "The values with spin–orbit coupling rest on a further run, with no atom moved. All the others leave it out.", "The hull is built from a list of measured and predicted phases of these elements, in the same method. Most of those were relaxed by a learned potential and then loosely by DFT, which in a few left the potential's cell as it was.", "In our tests the cohesive energies of 22 transition metals missed by 0.4 eV per atom on average, and a compound carries its elements' errors in proportion.", "The states at the Fermi level are averaged over about 0.1 eV.", "A label such as Ta1 counts that element's sites, in the structure's order.", "The formation energy is relative to bcc Ta, hcp Ru and α-Ga.", "Our list of phases has no other structure of this formula, so none was compared."], "values": {"formation_energy_eV_per_atom": -0.48, "energy_above_hull_meV_per_atom": 63, "cohesive_energy_eV_per_atom": 6.97, "band_gap_eV": 0.0, "states_at_fermi_level_per_eV_per_atom": 0.76, "unenhanced_sommerfeld_coefficient_mJ_per_K2_per_mol_of_atoms": 1.79, "density_g_per_cm3": 13.96, "volume_Å3_per_atom": 15.12, "magnetic_order": "none", "formation_energy_with_spin_orbit_eV_per_atom": -0.487, "band_gap_with_spin_orbit_eV": 0.0, "states_at_fermi_level_with_spin_orbit_per_eV_per_atom": 0.75, "dimensions_of_bonding": 3, "is_polar": false, "nearest_neighbours_Å": {"Ru–Ga": 2.67, "Ta–Ru": 2.67}, "neighbours": {"Ta1": "8 Ru at 2.73 Å and 6 Ta (4 at 3.06 and 2 at 3.23 Å)", "Ta2": "8 Ru at 2.67 Å, 4 Ga at 3.06 Å and 2 Ta at 3.23 Å", "Ta3": "8 Ru at 2.73 Å and 4 Ta at 3.06 Å", "Ru": "6 Ta (2 at 2.67 and 4 at 2.73 Å), 2 Ga at 2.67 Å and 5 Ru (4 at 3.06 and 1 at 3.11 Å)", "Ga": "8 Ru at 2.67 Å and 4 Ta at 3.06 Å"}, "lowest_mixture_of_other_formulas": [{"formula": "TaRu", "space_group": "P2/m", "share_of_atoms": 0.5, "formation_energy_eV_per_atom": -0.429, "structure_is_from": "our own calculations"}, {"formula": "Ru2TaGa", "space_group": "Fm-3m", "share_of_atoms": 0.5, "formation_energy_eV_per_atom": -0.656, "structure_is_from": "the Materials Project"}], "energy_above_that_mixture_meV_per_atom": 63}, "structure": {"cell": {"a": 4.329, "c": 6.453}, "sites": [["Ta", "1a", 0, 0, 0], ["Ta", "1b", 0, 0, 0.5], ["Ta", "1c", 0.5, 0.5, 0], ["Ru", "4i", 0, 0.5, 0.259], ["Ga", "1d", 0.5, 0.5, 0.5]], "relaxed_in": "r²SCAN", "before_relaxation": {"source": "a calculated one from the Alexandria database", "space_group": "P4/mmm", "cell": {"a": 4.338, "c": 6.579}, "sites": [["Ta", "1a", 0, 0, 0], ["Ta", "1b", 0, 0, 0.5], ["Ta", "1c", 0.5, 0.5, 0], ["Ru", "4i", 0, 0.5, 0.2575], ["Ga", "1d", 0.5, 0.5, 0.5]]}}, "notes_on_the_results": {"notes": ["No lower state came from starting with parallel or opposed spins. The first, coarse run had moments, which died in the relaxation."]}, "run_times": {"relaxation_and_ground_state": ["The learned potential PET-MAD, first guess at the structure, which DFT may not use (8 atoms): 10 s on 4 vCPUs (AMD EPYC).", "r²SCAN single point, 11 runs: from 6 s (8 atoms, 256 k-points, light settings) to 26 s (16 atoms, 128 k-points, spin-polarised, light settings) on 4 vCPUs (AMD EPYC), summing to 2.5 min.", "r²SCAN relaxation, 3 runs (8 atoms, 5 steps): from 8 s (720 k-points) to 12 s (294 k-points, spin-polarised) on 16 vCPUs, summing to 31 s.", "r²SCAN single point with band energies (8 atoms, 384 k-points, bands at 186 k-points): 14 s on 4 vCPUs (AMD EPYC).", "r²SCAN single point with density of states (8 atoms, 245 k-points, 1,960-point k-mesh for the density of states): 11 s on 4 vCPUs (AMD EPYC).", "r²SCAN+SOC single point with density of states (8 atoms, 245 k-points, 1,960-point k-mesh for the density of states): 22 s on 16 vCPUs (AMD EPYC).", "Together these used 27 vCPU-minutes."]}}